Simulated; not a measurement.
{"formula": "CaFe2B6", "space_group": "Immm", "property": "electric field gradients and quadrupole couplings", "method": {"name": "r²SCAN", "program": "dft", "known_error": "In our tests on 74 crystals, none a known magnet or with a U, 83 quadrupole couplings lay typically 10% from the measured ones, but small ones can be far off, and in four salts with nearly degenerate d orbitals Fe's Mössbauer splittings were mostly 1.6 to 3 times too large."}, "notes": ["The gradients are for atoms at rest. Vzz is the tensor's principal value of largest size. A coupling is the size of eQVzz/h, for the isotope's tabulated quadrupole moment Q (Stone, IAEA, INDC(NDS)-0833, 2021). A site's number counts its element's sites in the structure's order.", "The gradients are those of the magnetic state, whose order, uneven filling of the orbitals or slight distortion can give a site a gradient or an asymmetry that the structure's symmetry forbids. Where it makes a site's atoms differ, the largest is given. An NQR line leaves out the hyperfine field of that order, which would split it.", "The remaining notes are on the crystal's structure and ground state.", "r²SCAN puts the magnetic metals Cr, Fe and Co too low in energy beside many of their compounds, so one that has been made can seem unstable, most of all where that element is among its competing phases.", "r²SCAN can give a metal moments that are too large, or that the real one lacks, and can choose the wrong order."], "caution": "Some of these results are doubtful; see the notes after them.", "values": {"sites": {"Ca": {"Vzz_1e21_V_per_m2": 0.97, "asymmetry": 0.56, "isotope": "43Ca", "quadrupole_coupling_size_MHz": 0.953, "highest_NQR_line_MHz": 0.197}, "Fe": {"Vzz_1e21_V_per_m2": -5.47, "asymmetry": 0.71}, "B1": {"Vzz_1e21_V_per_m2": 0.88, "asymmetry": 0.37, "Vzz_axis": "along a", "isotope": "11B", "quadrupole_coupling_size_MHz": 0.864, "highest_NQR_line_MHz": 0.442}, "B2": {"Vzz_1e21_V_per_m2": 1.03, "asymmetry": 0.54, "isotope": "11B", "quadrupole_coupling_size_MHz": 1.01, "highest_NQR_line_MHz": 0.529}}}, "structure": {"cell": {"a": 3.04, "b": 6.394, "c": 8.238}, "sites": [["Ca", "2a", 0, 0, 0], ["Fe", "4j", 0.5, 0, 0.342], ["B", "4h", 0, 0.1393, 0.5], ["B", "8l", 0, 0.2363, 0.3046]], "relaxed_in": "r²SCAN", "starting_structure": "a calculated one from the Open Quantum Materials Database"}, "ground_state": {"method": "r²SCAN", "program": "dft", "energy_above_hull_meV_per_atom": 43, "magnetic_order": "antiferromagnetic"}, "notes_on_the_results": {"notes": ["By Löwdin's projections, B1's p orbital along the axis of Vzz holds 0.85 electrons, and the two across it 0.90 each on average; B2's p orbital along the axis of Vzz holds 0.82 electrons, and the two across it 0.89 each on average. These counts move charge from anions to cations, so they compare only between sites with like neighbours, and to about 0.03 electron. In our tests an imbalance of under 0.2 electron followed the gradient poorly.", "At Ca and Fe, a coarser mesh of k-points may change the gradient by up to a quarter, or by 0.04 × 10²¹ V/m² where it is small.", "The remaining notes are on the crystal's structure and ground state.", "In its magnetic order, a distortion strains the crystal by up to 0.3% and shifts atoms by up to 0.02 Å, which is averaged out in the structure that is given."]}, "run_times": {"this_property": ["r²SCAN single point with electric field gradients, 2 runs (18 atoms, spin-polarised): 28 s (576 k-points) and 51 s (1,152 k-points) on 16 vCPUs (AMD EPYC).", "r²SCAN single point (18 atoms, 576 k-points, spin-polarised): 34 s on 16 vCPUs (AMD EPYC).", "Together these used 30 vCPU-minutes."]}}